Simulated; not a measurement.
{"formula": "TaCl4", "space_group": "C2/m", "property": "relaxed structure and ground state", "method": {"name": "HSEsol", "program": "dft", "in_general": "The crystal is relaxed with density functional theory in a plane-wave PAW code, using HSEsol, a hybrid of PBEsol with a quarter of exact exchange at short range, with spin. DFT starts from a learned potential's guess (PET-MAD or PET-OMat) where that lies near the starting structure, and from the starting structure too where the guess goes far. A few collinear magnetic orders are tried wherever a moment survives, and the relaxation keeps the starting symmetry unless such an order lowers it. All this is at 0 K, for perfectly ordered crystals, without zero-point energy, spin–orbit coupling, a Hubbard U or long-range dispersion forces. Here r²SCAN relaxes each crystal first and searches its magnetic orders. HSEsol then relaxes it again on a coarser k-mesh, and its energy is corrected to the usual mesh by the change that r²SCAN shows between the two. In HSE06, where we tested it, that leaves an error of about 2 meV per atom in an insulator, and up to 20 in a metal. Where both functionals give a crystal no moments and a gap of over 0.15 eV, and r²SCAN shows that the coarser mesh displaces its structure, that is corrected in the same way.", "caveats": ["HSEsol keeps HSE06's screening length, which HSE06's authors chose partly by its agreement with 13 solids' measured band gaps, and this crystal may have been among them."]}, "values": {"volume_Å3_per_atom": 26.94, "density_g_per_cm3": 3.98, "formation_energy_eV_per_atom": -1.474, "band_gap_eV": 2.19, "least_direct_gap_eV": 2.2, "magnetic_order": "none"}, "structure": {"cell": {"a": 12.455, "b": 6.71, "c": 8.555, "beta": 131.1}, "sites": [["Ta", "4g", 0, 0.2183, 0], ["Cl", "4i", 0.2019, 0, 0.1718], ["Cl", "4i", 0.3257, 0, 0.8516], ["Cl", "8j", 0.0234, 0.2448, 0.2877]], "relaxed_in": "HSEsol", "starting_structure": "a measured one from the Crystallography Open Database", "before_relaxation": {"space_group": "C2/m", "cell": {"a": 11.898, "b": 6.775, "c": 8.145, "beta": 131.53}, "sites": [["Ta", "4g", 0, 0.2203, 0], ["Cl", "4i", 0.2129, 0, 0.1855], ["Cl", "4i", 0.3129, 0, 0.8363], ["Cl", "8j", 0.023, 0.2438, 0.3017]]}}, "measured": ["Measured at an unlisted temperature: a = 11.898 Å, b = 6.775 Å, c = 8.145 Å and β = 131.53° (Zeitschrift für Kristallographie 211, 818, 1996; COD 8103875). The relaxed volume is 9.6% larger. In the measured cell, the relaxed fractional coordinates put every atom within 0.12 Å of its measured place."], "notes_on_the_results": {"notes": ["Relaxed TaCl₄: space group C2/m, 10 atoms in the primitive cell, 26.94 Å³ per atom, 3.98 g/cm³", "Neighbours: Ta has 6 Cl (2 at 2.29, 2 at 2.40 and 2 at 2.50 Å) and 1 Ta at 2.93 Å [TaCl₆ octahedron, angles 82 to 105°]. Cl1 has 2 Ta at 2.40 Å (75° apart). Cl2 has 2 Ta at 2.50 Å (98° apart). Cl3 has 1 Ta at 2.29 Å.", "The strongest bonds, judged by their lengths, form chains, and the shortest contact between those is Cl–Cl at 3.84 Å.", "Formation energy: −1.474 eV per atom, from bcc Ta (space group Im-3m) and Cl₂ molecules.", "Magnetism: no moments.", "r²SCAN had relaxed the crystal to 26.20 Å³ per atom.", "Band gap (HSEsol): 2.19 eV, indirect, from a point near k = (0.75, 0.25, −0.75) to Γ. The least direct gap is 2.20 eV, at Γ. On this structure r²SCAN's gap is 1.49 eV, from a point near k = (0.39, 0.06, −0.67) to Γ, and its least direct gap is 1.51 eV. Here k is in the reciprocal axes of the conventional cell."]}, "run_times": {"this_calculation": ["r²SCAN single point, 3 runs (10 atoms): from 6 s (3×3×3 k-mesh) to 16 s (192 k-points) on 4 vCPUs (Intel Xeon), summing to 32 s.", "r²SCAN relaxation (10 atoms, 45 k-points, 9 steps): 19 s on 4 vCPUs (Intel Xeon).", "r²SCAN relaxation (10 atoms, 144 k-points, 2 steps): 12 s on 16 vCPUs (Intel Xeon).", "HSEsol relaxation (10 atoms, 3×3×3 k-mesh, 8 steps): 5.2 min on 16 vCPUs (Intel Xeon).", "r²SCAN single point with band energies, 2 runs (10 atoms, 45 k-points): 9 s (bands at 69 k-points) and 9 s (bands at 16 k-points) on 4 vCPUs (Intel Xeon).", "HSEsol single point with band energies (10 atoms, 4×4×4 k-mesh, bands at 1 k-point): 90 s on 16 vCPUs (Intel Xeon).", "Together these used 1.9 vCPU-hours."]}}